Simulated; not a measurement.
{"formula": "Na4ScIn3S8", "space_group": "R-3m", "property": "effective masses", "method": {"name": "r²SCAN without spin–orbit coupling or phonons, as the bare bands' conductivity masses, averaged over each edge's carriers at 300 K", "program": "The DFT code and BoltzTraP2 26.3.1", "known_error": "In our tests against HSE06 with spin–orbit coupling, r²SCAN's mean masses were 8% off for the electrons of 12 semiconductors and 13% off for the holes of nine, which were mostly too light."}, "notes": ["A carrier's mass is the harmonic mean over directions.", "The distance to the next band is the least at one k-point, among the states within 0.1 eV of the edge.", "The calculated cell is nearly 4 copies of a smaller one. That folds the bands, so the next band can be the same one, brought from another wavevector.", "The remaining notes are on the crystal's structure and ground state.", "The gap in r²SCAN is typically 20 to 30% too narrow, by our tests."], "values": {"electron_mass_mₑ": 0.5, "electron_masses_by_direction_mₑ": {"in the ab plane": 0.38, "along c": 1.3}, "electron_density_of_states_mass_mₑ": 0.88, "effective_density_of_conduction_states_at_300_K_per_cm3": 2.1e+19, "distance_to_the_next_conduction_band_eV": 0.0, "hole_mass_mₑ": 1.0, "hole_masses_by_direction_mₑ": {"in the ab plane": 0.71, "along c": 7.1}, "hole_density_of_states_mass_mₑ": 6.5, "effective_density_of_valence_states_at_300_K_per_cm3": 4.2e+20, "distance_to_the_next_valence_band_eV": 0.02}, "structure": {"cell": {"a": 7.618, "c": 19.878}, "sites": [["Na", "3a", 0, 0, 0], ["Na", "9e", 0.5, 0, 0], ["Sc", "3b", 0, 0, 0.5], ["In", "9d", 0.5, 0, 0.5], ["S", "6c", 0, 0, 0.2392], ["S", "18h", 0.1648, 0.8352, 0.5735]], "relaxed_in": "r²SCAN", "starting_structure": "a calculated one from the Alexandria database"}, "ground_state": {"method": "r²SCAN", "program": "dft", "energy_above_hull_meV_per_atom": 14, "magnetic_order": "none"}, "notes_on_the_results": {"notes": ["Two bands meet at the conduction bottom, to within 5 meV."]}, "run_times": {"this_property": ["r²SCAN single point with band energies, 2 runs (16 atoms, 3×3×3 k-mesh): 9 s (bands at 1 k-point) and 20 s (bands at 28 k-points) on 4 vCPUs (Intel Xeon).", "r²SCAN single point with band energies, 5 runs (16 atoms, 3×3×3 k-mesh): from 10 s (bands at 176 k-points) to 29 s (bands at 320 k-points) on 16 vCPUs, summing to 88 s.", "BoltzTraP2, band interpolation and Boltzmann transport (16 atoms, 11 bands, 610 irreducible k-points): 21 s on 4 vCPUs (AMD EPYC).", "Together these used 27 vCPU-minutes."]}}